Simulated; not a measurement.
{"series": "The step along [1-10] on W(110)", "what_changes": "the terraces' width", "about": "These values are gathered from the members' own records, and the series may have further members that aren't given here. A pair of members is compared in the methods that have both. The methods disagree on it if two put it in opposite orders, each by more than any stated margin, and it's otherwise too close to tell if one is within that margin. Signs are counted likewise. A percentage is null where the mean size is within the margin. Agreement between methods doesn't show that they're right.", "quantities": [{"quantity": "the step's energy, in meV/Å", "methods_and_checks": ["Single points in VASP on PBEsol's structures, each stretched to the method's own bulk lattice, at 0 K and with no reconstruction. The slabs are about 18 Å thick, with 0.3 eV of smearing. The method missed our check against 13 measured step energies: r²SCAN+rVV10 was within 20% on Cu, Ag, Pt and Pb, but far off on TiN(111) and Nb(110). Its dipoles were 28% and 76% under two measured ones."], "members": [{"member": "4.7 Å, on (3 3 -2)", "r²SCAN+rVV10": 241.7, "PBEsol": 231.0, "RPBE": 200.5, "LDA": 230.1}, {"member": "7.9 Å, on (5 5 -2)", "r²SCAN+rVV10": 245.4, "PBEsol": 234.3, "RPBE": 203.2, "LDA": 234.3}, {"member": "11.0 Å, on (7 7 -2)", "r²SCAN+rVV10": 246.4, "PBEsol": 235.3, "RPBE": 203.7, "LDA": 236.6}, {"member": "14.2 Å, on (9 9 -2)", "r²SCAN+rVV10": 252.1, "PBEsol": 238.6, "RPBE": 207.5, "LDA": 239.7}], "agreement": {"margin": 3.0, "all methods": {"on_each_member's_sign": {"agree": 4, "disagree": 0}, "on_each_pair's_order": {"agree": 4, "disagree": 0, "too_close_to_tell": 2}}, "PBEsol against r²SCAN+rVV10": {"on_each_member's_sign": {"agree": 4, "disagree": 0}, "on_each_pair's_order": {"agree": 5, "disagree": 0, "too_close_to_tell": 1}, "mean_difference": -11.6, "mean_absolute_difference_as_percent_of_the_mean_size": 4.7, "mean_absolute_difference_in_changes_between_members_as_percent_of_their_mean_size": 26.1}, "RPBE against r²SCAN+rVV10": {"on_each_member's_sign": {"agree": 4, "disagree": 0}, "on_each_pair's_order": {"agree": 4, "disagree": 0, "too_close_to_tell": 2}, "mean_difference": -42.7, "mean_absolute_difference_as_percent_of_the_mean_size": 17.3, "mean_absolute_difference_in_changes_between_members_as_percent_of_their_mean_size": 33.2}, "LDA against r²SCAN+rVV10": {"on_each_member's_sign": {"agree": 4, "disagree": 0}, "on_each_pair's_order": {"agree": 5, "disagree": 0, "too_close_to_tell": 1}, "mean_difference": -11.2, "mean_absolute_difference_as_percent_of_the_mean_size": 4.6, "mean_absolute_difference_in_changes_between_members_as_percent_of_their_mean_size": 25.8}}}, {"quantity": "the step's dipole, in debye for each period", "methods_and_checks": ["Single points in VASP on PBEsol's structures, each stretched to the method's own bulk lattice, at 0 K and with no reconstruction. The slabs are about 18 Å thick, with 0.3 eV of smearing. The method missed our check against 13 measured step energies: r²SCAN+rVV10 was within 20% on Cu, Ag, Pt and Pb, but far off on TiN(111) and Nb(110). Its dipoles were 28% and 76% under two measured ones."], "members": [{"member": "4.7 Å, on (3 3 -2)", "r²SCAN+rVV10": 0.387, "PBEsol": 0.378, "RPBE": 0.376, "LDA": 0.365}, {"member": "7.9 Å, on (5 5 -2)", "r²SCAN+rVV10": 0.481, "PBEsol": 0.444, "RPBE": 0.446, "LDA": 0.423}, {"member": "11.0 Å, on (7 7 -2)", "r²SCAN+rVV10": 0.416, "PBEsol": 0.379, "RPBE": 0.381, "LDA": 0.36}, {"member": "14.2 Å, on (9 9 -2)", "r²SCAN+rVV10": 0.389, "PBEsol": 0.352, "RPBE": 0.351, "LDA": 0.336}], "agreement": {"margin": 0.02, "all methods": {"on_each_member's_sign": {"agree": 4, "disagree": 0}, "on_each_pair's_order": {"agree": 4, "disagree": 0, "too_close_to_tell": 2}}, "PBEsol against r²SCAN+rVV10": {"on_each_member's_sign": {"agree": 4, "disagree": 0}, "on_each_pair's_order": {"agree": 4, "disagree": 0, "too_close_to_tell": 2}, "mean_difference": -0.03, "mean_absolute_difference_as_percent_of_the_mean_size": 7.2, "mean_absolute_difference_in_changes_between_members_as_percent_of_their_mean_size": 27.2}, "RPBE against r²SCAN+rVV10": {"on_each_member's_sign": {"agree": 4, "disagree": 0}, "on_each_pair's_order": {"agree": 4, "disagree": 0, "too_close_to_tell": 2}, "mean_difference": -0.0297, "mean_absolute_difference_as_percent_of_the_mean_size": 7.1, "mean_absolute_difference_in_changes_between_members_as_percent_of_their_mean_size": 26.2}, "LDA against r²SCAN+rVV10": {"on_each_member's_sign": {"agree": 4, "disagree": 0}, "on_each_pair's_order": {"agree": 4, "disagree": 0, "too_close_to_tell": 2}, "mean_difference": -0.0473, "mean_absolute_difference_as_percent_of_the_mean_size": 11.3, "mean_absolute_difference_in_changes_between_members_as_percent_of_their_mean_size": 35.9}}}]}